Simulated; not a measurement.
{"formula": "Li2CaGeO4", "space_group": "I-42m", "property": "point defect", "of": {"defect": "Nd on Ca's site"}, "method": {"name": "HSE06 supercell at one k-point, with the atoms held where r²SCAN left them after a search in PBEsol, and corrected for its size, with the 4f electrons of Nd held in the core, as many as Nd³⁺ has", "program": "VASP 6.6.1, with our DFT code for the band gap and the permittivities, and pydefect 0.10.1 for the correction", "known_error": "This sort of defect wasn't checked systematically, but donors' levels deeper than 0.1 eV were 0.3 eV from measured ones on average, and anion vacancies' 0.5 eV; any level at which the 4f shell of Nd gains or loses an electron is missing, and so is any charge that needs one."}, "notes": ["Charges from +1 to −1 were calculated, in a supercell of 64 atoms whose images lie 9.8 Å apart. There, at one mean-value k-point, away from Γ, VASP relaxed eleven defect structures with PBEsol, and then, with r²SCAN, the best at each charge that the defect held. A relaxation stops, often at its first step in the second functional, once it is predicted to gain under 4 meV more in the first or 8 meV in the second, and that gain is counted. One that runs out of steps may have up to 50 meV left. The size correction (after Kumagai and Oba) uses a static permittivity of 8.2 to 12.1 by axis.", "This Nd has its usual valence at a charge of +1, so at −1 the last electrons may be trapped on the host's atoms beside it. Only the nearest neighbours are listed, so longer bonds may be left out.", "The remaining notes are on the crystal's structure and ground state.", "The gap in r²SCAN is typically 20 to 30% too narrow, by our tests."], "caution": "Some of these results are doubtful; see the notes after them.", "values": {"host_band_gap_eV": 6.17, "stable_charges": [1, -1], "transition_levels": [{"charges": "+1/-1", "above_valence_band_eV": 5.29, "below_conduction_band_eV": 0.88}]}, "structure": {"cell": {"a": 5.124, "c": 6.583}, "sites": [["Li", "4d", 0, 0.5, 0.25], ["Ca", "2a", 0, 0, 0], ["Ge", "2b", 0, 0, 0.5], ["O", "8i", 0.2019, 0.2019, 0.3508]], "relaxed_in": "r²SCAN", "starting_structure": "a measured one from the Crystallography Open Database"}, "ground_state": {"method": "r²SCAN", "program": "our DFT code", "energy_above_hull_meV_per_atom": 0, "magnetic_order": "none"}, "notes_on_the_results": {"notes": ["VASP then ran HSE06 on three of the defect's structures and on the perfect cell, with the atoms held. Those are the states that were stable in r²SCAN or might become so, and the hybrid hasn't tested any other charge. The valence-band top is the perfect cell's highest level, moved by r²SCAN's step from its k-point to the true top, and the gap of 6.2 eV is HSE06's by our DFT code.", "As the Fermi level rises through the gap, the defect's charge goes from +1 to −1. (+1/−1) lies 5.29 eV above the valence-band top and 0.88 eV below the conduction-band bottom. It takes more than one electron at once (negative U), and there the charge 0 lies 0.81 eV higher by a hydrogen-like estimate.", "Counting from the valence-band top, the study from r²SCAN's energies, in the same gap, has (+1/−1) at 5.24 eV.", "At a charge of +1, it has 8 O at 2.38 to 2.65 Å, where Ca had 8 O at 2.37 to 2.73 Å. At a charge of −1, it has 8 O at 2.38 to 2.77 Å, where Ca had 8 O at 2.37 to 2.73 Å, and one O atom has moved 1.1 Å off its site.", "The 4f electrons of Nd are held in the core, so any band edge, level or trapping that they would bring is left out. At a charge of −1 the extra electrons spread widely from each of the search's usual starting structures that settled in PBEsol, whose conduction band lies too low. So four distorted starting structures were relaxed again at a k-point where that band lies 0.84 eV higher. The lowest structure that kept those electrons localised was relaxed in r²SCAN at the usual k-point, and kept them there too.", "HSE06 often makes so wide a gap too narrow, by a few tenths of an eV or, in the widest, by over 2 eV, so levels may lie further from one edge or both than is given, and one just inside the true gap may be missed."]}, "run_times": {"this_property": ["Our DFT code, r²SCAN single point (8 atoms, 5×5×5 k-mesh): 5 s on 4 vCPUs (AMD EPYC).", "Our DFT code, HSE06 single point with band energies (8 atoms, 75 k-points, bands at 3 k-points): 18 s on 16 vCPUs (AMD EPYC).", "Our DFT code, r²SCAN single point with band energies (8 atoms, 6×6×6 k-mesh, bands at 4 k-points): 7 s on 4 vCPUs (AMD EPYC).", "Our DFT code, r²SCAN DFPT Γ-point phonons, permittivity and Born charges with their ground state (8 atoms, 5×5×5 k-mesh, further k-points of its own for the field's response): 22 s on 4 vCPUs (AMD EPYC).", "pydefect, finite-size charge corrections, 20 runs: 2 to 3 s each on 4 vCPUs, summing to 47 s.", "Its runs, timed or not, include those on the perfect crystal, and the semilocal search for the defect's structures."]}}